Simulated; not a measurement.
{"material": "amorphous SiO₂/largely crystalline HfO₂ with an oxide layer of 50% Ba and 50% La, at 3.6×10¹⁴ cations/cm²", "family": "thinner and thicker dipole layers between amorphous silica and largely crystalline hafnia", "design": {"dopant": "La", "codopant": "Ba", "share": 50, "cations": 4}, "added_cations_1e14_per_cm2": {"Ba": 1.81, "La": 1.81}, "method": "Learned potentials made this structure. NEP89 quenched the two films, and PET-MAD relaxed them, and then, with every mass set to 25 u, melted the middle of the stack at 5000 K, held it at 3200 K for 4.5 ps, cooled it to 1400 K in 9 ps and then to 100 K, and relaxed it. r²SCAN at 500 eV (PAW, Γ point, dipole correction) then relaxed it for up to 12 steps, towards 0.12 eV/Å. Atoms tagged 0 stayed where the potentials put them, and those tagged 2 moved as one body. The undoped stacks' and crystalline oxides' values were calculated beforehand in the DFT code, with the same PAW files. A threshold shift is the vacuum step of a blank, which is the same stack with a layer of HfO₂, less this stack's. The blank's layer has as many cations as this one. What HSE06 adds to the blank is taken from a blank with eight. No cell was tested for whether bonds still join the silica to the hafnia.", "check_against_measurements": "At this dose the method failed its check. With La, Al and Y, mean shifts from the blank were 0.165 V off, where predicting no shift gives 0.166, though the three came out in the measured order. From the stack with no layer, which wasn't the check's zero, they were 0.05 V off. The measured values were interpolated or scaled from other doses, and the other elements and quantities are unchecked at this one. No measured shift was compared for Ba. Measured with La alone, in other stacks: −55 mV for each 10¹⁴/cm² (Suarez-Segovia et al., IEEE Electron Device Letters), and −0.35 V from a cap of unknown dose (Sato et al., VLSI Symposium 2008).", "limits": "There is no silicon channel, gate metal or fixed charge, and the layer was put at the interface by hand. The potentials have no explicit long-range electrostatics. PET-MAD's energies favour large dipoles more than r²SCAN's do, so it probably exaggerates differences between layers. The slab's free faces can set its gap. The melt's height is fixed by an assumed volume for each oxide, which the added thickness mostly repeats.", "note": "This is one small glass. Its step scatters from glass to glass by 0.6 to 1.2 V, depending on the layer, so only the mean of many is a prediction. A state's shares are as the DFT code divides it among the atoms, and another division would give other shares.", "zero_of_the_shifts": "The blank only adds HfO₂ to HfO₂, which should shift nothing, yet its vacuum step lies 0.21 ± 0.05 V from that of the stack with no layer, for an unknown cause. So the zero of these shifts is unsure by about that much, and those from the blank were mostly more negative than the measured ones.", "threshold_shift_of_all_cells_V": {"mean": -0.642, "standard_error": 0.069, "cells": 128, "mean_from_the_stack_with_no_layer": -0.429}, "r2SCAN": {"vacuum_step_hafnia_less_silica_eV": 0.075, "slab_gap_eV": 3.904, "highest_filled_state_shares": {"Si": 0.0, "O": 0.96, "Hf": 0.04, "La": 0.0, "Ba": 0.0}, "lowest_empty_state_shares": {"Si": 0.08, "O": 0.59, "Hf": 0.18, "La": 0.1, "Ba": 0.05}, "threshold_shift_V": -1.895, "largest_force_left_eV_per_angstrom": 0.509, "dopants": {"Ba": {"effective_coordination_number": 5.19, "oxygen_bond_angstrom": 2.73, "share_of_its_oxygens_on_Si": 0.55, "share_of_its_oxygens_on_Hf": 0.55}, "La": {"effective_coordination_number": 5.19, "oxygen_bond_angstrom": 2.415, "share_of_its_oxygens_on_Si": 0.64, "share_of_its_oxygens_on_Hf": 0.45}}, "Si_O_Si_bridges": 42, "oxygens_on_one_Si": 12, "O_O_bonds": 0}, "structure_from_the_learned_potentials": {"cell_angstrom": [10.5, 10.5, 28.0], "elements": "Si Si Si O O O O O Si O O O O O O O O O Si O Si O O O Si O O O O O Si O Si O O Si Si O Si Si Si O O O Si O O O Si O O Si O Si Si O O O O O O O O Si O O O Si Si O Si Si Hf O O Hf Hf O Hf O O O O O O Hf O Hf O Hf Hf O O Hf Hf O O O O Hf O O Hf O O O O Hf Hf Hf O Hf O O O O O Hf O O O O O Hf O Hf Hf O Hf O O O Hf O Hf O O O O O Hf O O O O O La O La Ba Ba O O", "tags": "101000110010010110110100101010110101100011110110011011010001100101011000122122212221121222221212122211121121112211112121112121221111222221211121111111111", "positions_angstrom": [[5.398, 9.482, 10.602], [5.356, 6.507, 5.904], [5.537, 1.603, 9.205], [4.18, 5.397, 5.743], [1.628, 4.806, 5.672], [1.114, 8.47, 7.838], [4.798, 2.422, 10.357], [6.175, 1.707, 12.478], [8.049, 5.33, 6.116], [6.78, 2.412, 8.569], [4.233, 2.485, 15.705], [6.089, 2.103, 6.052], [2.906, 4.525, 7.967], [4.331, 3.754, 12.55], [0.042, 10.028, 6.04], [5.972, 7.972, 14.298], [5.809, 5.862, 12.407], [6.75, 5.894, 5.311], [3.027, 5.566, 9.192], [6.303, 9.256, 11.947], [1.043, 8.726, 6.246], [5.544, 8.089, 9.786], [2.514, 9.02, 5.687], [9.442, 9.755, 8.372], [0.477, 1.611, 9.644], [4.476, 9.098, 7.59], [3.837, 9.76, 10.866], [7.927, 3.803, 6.624], [1.692, 9.895, 12.469], [8.487, 1.21, 6.821], [0.461, 4.64, 10.426], [1.832, 0.838, 10.178], [0.017, 8.71, 8.996], [0.503, 4.911, 12.044], [3.513, 2.834, 6.03], [0.355, 1.54, 15.263], [5.917, 9.388, 13.544], [0.571, 7.324, 5.586], [4.574, 1.642, 6.403], [4.758, 7.742, 8.424], [4.774, 2.284, 11.99], [9.709, 1.207, 10.544], [6.111, 0.195, 9.809], [3.401, 1.402, 12.306], [0.358, 5.767, 6.024], [0.82, 3.187, 9.908], [0.76, 8.798, 10.424], [5.62, 6.753, 7.487], [9.351, 6.058, 8.55], [1.585, 5.678, 9.918], [9.431, 5.043, 9.864], [4.083, 9.208, 6.009], [4.212, 5.188, 10.239], [1.609, 5.81, 12.937], [9.804, 0.37, 7.243], [9.502, 7.46, 9.311], [4.896, 7.964, 5.285], [0.142, 5.61, 7.645], [4.504, 1.344, 8.008], [9.556, 9.01, 12.488], [3.101, 6.044, 12.361], [0.369, 1.413, 7.948], [4.37, 0.25, 5.586], [4.444, 5.246, 11.869], [9.456, 5.36, 5.289], [0.92, 7.329, 12.867], [3.315, 7.041, 8.591], [2.658, 0.245, 11.438], [0.582, 8.757, 12.048], [8.207, 6.273, 7.436], [3.06, 4.377, 6.344], [7.349, 2.369, 7.033], [6.458, 9.235, 16.312], [9.742, 5.333, 22.659], [6.246, 8.14, 22.714], [7.927, 7.178, 18.262], [0.996, 9.291, 22.283], [9.744, 0.083, 22.66], [7.993, 4.04, 22.288], [7.958, 7.857, 16.31], [0.994, 7.821, 20.893], [0.993, 5.296, 20.701], [2.743, 5.333, 22.654], [6.937, 8.974, 18.356], [1.798, 5.068, 14.355], [2.744, 1.457, 21.184], [10.278, 2.93, 15.886], [7.996, 9.29, 22.288], [6.241, 2.89, 22.715], [6.243, 1.454, 21.19], [0.994, 4.041, 22.283], [7.992, 2.569, 20.901], [4.903, 0.185, 16.574], [2.745, 6.707, 21.185], [5.87, 1.993, 17.16], [4.503, 0.046, 20.702], [6.175, 6.511, 19.103], [2.745, 8.143, 22.71], [4.5, 5.297, 20.703], [4.495, 4.04, 22.285], [1.942, 3.986, 17.476], [2.862, 6.298, 18.893], [0.881, 5.709, 18.406], [7.995, 7.82, 20.899], [0.474, 0.727, 16.72], [9.724, 9.313, 18.252], [7.993, 5.294, 20.704], [2.832, 3.935, 15.71], [8.657, 4.26, 16.188], [3.5, 0.496, 15.196], [4.497, 7.821, 20.896], [9.742, 1.454, 21.187], [2.023, 1.45, 18.768], [2.459, 9.38, 15.8], [5.084, 3.513, 18.215], [6.511, 1.379, 19.0], [7.994, 0.044, 20.705], [8.1, 0.098, 18.611], [6.244, 5.331, 22.662], [4.983, 7.8, 16.76], [2.482, 8.962, 18.562], [1.216, 6.865, 16.831], [0.993, 0.046, 20.701], [0.999, 10.18, 18.674], [9.747, 8.142, 22.711], [3.001, 7.888, 17.049], [4.498, 9.291, 22.285], [0.992, 2.57, 20.893], [0.525, 2.528, 17.919], [7.125, 10.13, 14.316], [9.762, 1.394, 19.049], [7.138, 3.095, 16.082], [6.246, 6.704, 21.188], [4.495, 2.571, 20.895], [9.744, 6.706, 21.186], [6.245, 0.081, 22.663], [2.746, 0.083, 22.653], [1.915, 1.906, 14.925], [2.742, 2.893, 22.709], [7.507, 0.489, 16.767], [4.677, 5.335, 18.544], [7.488, 5.522, 17.193], [9.745, 2.892, 22.712], [9.956, 4.274, 17.994], [9.978, 0.828, 14.168], [4.041, 5.368, 16.425], [8.374, 0.709, 12.423], [9.762, 6.722, 19.039], [6.085, 5.943, 15.176], [8.226, 6.497, 12.175], [10.179, 8.757, 15.429], [4.483, 10.056, 13.793], [8.341, 5.32, 14.558]]}, "structure_after_r2SCAN": {"cell_angstrom": [10.5, 10.5, 28.0], "elements": "Si Si Si O O O O O Si O O O O O O O O O Si O Si O O O Si O O O O O Si O Si O O Si Si O Si Si Si O O O Si O O O Si O O Si O Si Si O O O O O O O O Si O O O Si Si O Si Si Hf O O Hf Hf O Hf O O O O O O Hf O Hf O Hf Hf O O Hf Hf O O O O Hf O O Hf O O O O Hf Hf Hf O Hf O O O O O Hf O O O O O Hf O Hf Hf O Hf O O O Hf O Hf O O O O O Hf O O O O O La O La Ba Ba O O", "tags": "101000110010010110110100101010110101100011110110011011010001100101011000122122212221121222221212122211121121112211112121112121221111222221211121111111111", "positions_angstrom": [[5.274, 9.525, 10.602], [5.356, 6.507, 5.904], [5.514, 1.629, 9.212], [4.18, 5.397, 5.743], [1.628, 4.806, 5.672], [1.114, 8.47, 7.838], [4.692, 2.452, 10.302], [6.137, 1.836, 12.359], [8.049, 5.33, 6.116], [6.78, 2.412, 8.569], [3.798, 3.038, 15.366], [6.089, 2.103, 6.052], [2.906, 4.525, 7.967], [4.298, 3.84, 12.481], [0.042, 10.028, 6.04], [5.292, 8.486, 14.44], [5.588, 6.115, 12.515], [6.75, 5.894, 5.311], [2.988, 5.581, 9.196], [6.002, 9.351, 12.026], [1.043, 8.726, 6.246], [5.506, 8.13, 9.797], [2.514, 9.02, 5.687], [9.442, 9.755, 8.372], [0.465, 1.695, 9.595], [4.476, 9.098, 7.59], [3.709, 9.822, 10.79], [7.927, 3.803, 6.624], [1.609, 10.031, 12.432], [8.487, 1.21, 6.821], [0.406, 4.69, 10.412], [1.815, 0.947, 10.128], [0.017, 8.71, 8.996], [0.368, 4.972, 12.016], [3.513, 2.834, 6.03], [-0.164, 1.982, 15.292], [5.827, 9.749, 13.627], [0.571, 7.324, 5.586], [4.574, 1.642, 6.403], [4.758, 7.742, 8.424], [4.712, 2.382, 11.943], [9.666, 1.302, 10.414], [6.055, 0.217, 9.826], [3.35, 1.453, 12.315], [0.358, 5.767, 6.024], [0.816, 3.262, 9.87], [0.748, 8.874, 10.406], [5.62, 6.753, 7.487], [9.351, 6.058, 8.55], [1.54, 5.722, 9.902], [9.374, 5.033, 9.831], [4.083, 9.208, 6.009], [4.162, 5.277, 10.275], [1.408, 5.921, 12.929], [9.804, 0.37, 7.243], [9.516, 7.457, 9.308], [4.896, 7.964, 5.285], [0.142, 5.61, 7.645], [4.504, 1.344, 8.008], [9.474, 9.171, 12.401], [2.925, 6.047, 12.406], [0.369, 1.413, 7.948], [4.37, 0.25, 5.586], [4.316, 5.362, 11.916], [9.456, 5.36, 5.289], [0.795, 7.437, 12.769], [3.315, 7.041, 8.591], [2.581, 0.332, 11.391], [0.502, 8.88, 12.028], [8.207, 6.273, 7.436], [3.06, 4.377, 6.344], [7.349, 2.369, 7.033], [5.39, 9.745, 16.461], [8.905, 5.908, 22.552], [5.409, 8.715, 22.607], [7.171, 7.825, 18.28], [0.159, 9.866, 22.176], [8.907, 0.658, 22.553], [7.156, 4.616, 22.18], [6.977, 8.428, 16.358], [0.157, 8.396, 20.785], [0.156, 5.872, 20.594], [1.906, 5.908, 22.547], [6.045, 9.613, 18.403], [1.426, 5.281, 14.386], [1.907, 2.033, 21.077], [9.631, 3.333, 15.885], [7.159, 9.865, 22.18], [5.404, 3.466, 22.608], [5.406, 2.029, 21.082], [0.156, 4.616, 22.175], [7.155, 3.145, 20.794], [3.916, 0.841, 16.726], [1.908, 7.282, 21.077], [5.105, 2.604, 17.016], [3.665, 0.622, 20.595], [5.394, 7.054, 18.981], [1.908, 8.718, 22.603], [3.662, 5.873, 20.596], [3.657, 4.616, 22.178], [1.26, 4.502, 17.545], [2.011, 6.904, 18.838], [0.099, 6.245, 18.33], [7.158, 8.395, 20.791], [-0.186, 1.127, 16.714], [8.759, 9.816, 18.203], [7.156, 5.869, 20.597], [2.413, 4.384, 15.904], [8.107, 4.764, 16.24], [3.005, 1.01, 15.017], [3.66, 8.397, 20.789], [8.905, 2.03, 21.08], [1.282, 1.897, 18.796], [1.984, 9.789, 15.324], [4.024, 4.207, 17.738], [5.692, 2.088, 18.883], [7.156, 0.62, 20.598], [7.224, 0.737, 18.503], [5.406, 5.906, 22.554], [4.077, 8.381, 17.01], [1.423, 9.407, 18.097], [0.337, 7.231, 16.63], [0.155, 0.622, 20.593], [0.084, 10.647, 18.602], [8.91, 8.718, 22.603], [2.122, 8.311, 16.665], [3.661, 9.866, 22.178], [0.155, 3.145, 20.786], [-0.108, 3.021, 17.933], [7.32, 10.146, 14.018], [8.954, 1.916, 18.92], [6.502, 3.726, 16.092], [5.408, 7.28, 21.081], [3.658, 3.147, 20.788], [8.906, 7.281, 21.079], [5.408, 0.656, 22.556], [1.908, 0.659, 22.546], [1.402, 2.395, 15.098], [1.905, 3.468, 22.601], [6.554, 1.007, 16.623], [3.802, 6.028, 18.455], [7.01, 6.105, 17.196], [8.907, 3.468, 22.605], [9.262, 4.724, 18.034], [9.663, 1.268, 14.065], [3.216, 6.191, 16.319], [8.281, 0.865, 12.229], [9.005, 7.282, 18.957], [5.618, 6.432, 15.219], [8.044, 6.697, 12.199], [9.261, 9.253, 15.403], [4.724, 10.783, 14.235], [7.893, 5.883, 14.605]]}, "run_times": ["melt and quench of 2 cells with the learned potential PET-MAD, 64 runs (153 atoms): 1,863 to 4,908 s each on 4 vCPUs (AMD EPYC, Intel Xeon).", "r²SCAN relaxation, 128 runs (153 atoms): 119 to 816 s each on 16 vCPUs (AMD EPYC, Intel Xeon).", "HSE06 single point, 4 runs (153 atoms): 329 to 444 s each on 16 vCPUs (AMD EPYC)."]}